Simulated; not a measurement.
{"formula": "DyMn2O5", "space_group": "Pbam", "property": "a calculation that gave no result", "of": {"calculation": "the dielectric response"}, "method": {"name": "the dielectric response, for the crystal as relaxed in r²SCAN+U (U = 1.7 eV on Mn)", "program": "our DFT code"}, "notes": ["Perturbation theory here doesn't take r²SCAN+U with spin. So this calculation moves atoms for the vibrations and the Born charges, and takes the electronic permittivity from HSE06, or failing that from PBEsol. It also repeats the whole in PBEsol, for comparison.", "The remaining notes are on the crystal's structure and ground state.", "Dy is calculated as trivalent, with its 4f electrons held in the core, so their moment and levels are left out. Its PAW file is pslibrary's, regenerated with an added f projector that was set by agreement with VASP.", "In our tests on oxides, the gap in r²SCAN with a U missed measured ones by 0.5 eV on average, and was about as often too wide as too narrow.", "r²SCAN+U can choose the wrong magnetic order, or give one to a crystal that really has none."], "structure": {"cell": {"a": 7.243, "b": 8.485, "c": 5.684}, "sites": [["Dy", "4g", 0.1369, 0.3287, 0], ["Mn", "4e", 0, 0, 0.2546], ["Mn", "4h", 0.0869, 0.6509, 0.5], ["O", "4f", 0, 0.5, 0.271], ["O", "4g", 0.163, 0.056, 0], ["O", "4h", 0.1513, 0.0676, 0.5], ["O", "8i", 0.1055, 0.7939, 0.2423]], "relaxed_in": "r²SCAN+U (U = 1.7 eV on Mn)", "starting_structure": "a calculated one from the Materials Project"}, "ground_state": {"method": "r²SCAN+U", "program": "our DFT code", "energy_above_hull_meV_per_atom": 0, "magnetic_order_without_4f_moments": "antiferromagnetic"}, "notes_on_the_results": {"notes": ["It was stopped before it finished."]}, "run_times": {"this_calculation": ["Our DFT code, r²SCAN+U finite-difference Γ-point phonons with their ground state, unfinished (64 atoms, 24 k-points, spin-polarised): 5.0 h on 16 vCPUs (Intel Xeon)."]}}